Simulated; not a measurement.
{"formula": "La6SbAs2P3", "space_group": "C2/m", "property": "relaxed structure and formation energy", "method": {"name": "r²SCAN+rVV10", "program": "dft"}, "notes": ["A learned potential took the relaxation's first steps, and DFT finished it. No distortion of lower symmetry was looked for, except any that an order of spins or orbitals brings, so the crystal may be unstable against one.", "The values with spin–orbit coupling rest on a further run, with no atom moved. All the others leave it out.", "The hull is built from a list of measured and predicted phases of these elements, in the same method. Most of those were relaxed by a learned potential and then loosely by DFT, which in a few left the potential's cell as it was.", "A label such as La1 counts that element's sites, in the structure's order.", "Our list of phases has no other structure of this formula, so none was compared."], "caution": "Some of these results are doubtful; see the notes after them.", "values": {"formation_energy_eV_per_atom": -1.753, "energy_above_hull_meV_per_atom": 22, "cohesive_energy_eV_per_atom": 5.5, "band_gap_eV": 0.0, "states_at_fermi_level_per_eV_per_atom": 0.04, "unenhanced_sommerfeld_coefficient_mJ_per_K2_per_mol_of_atoms": 0.1, "density_g_per_cm3": 5.64, "volume_Å3_per_atom": 29.4, "magnetic_order": "none", "formation_energy_with_spin_orbit_eV_per_atom": -1.756, "band_gap_with_spin_orbit_eV": 0.0, "states_at_fermi_level_with_spin_orbit_per_eV_per_atom": 0.05, "dimensions_of_bonding": 3, "is_polar": false, "nearest_neighbours_Å": {"La–P": 2.99, "La–As": 3.08, "La–Sb": 3.18}, "neighbours": {"La1": "3 P (2 at 3.06 and 1 at 3.08 Å) and 3 As (1 at 3.08 and 2 at 3.10 Å) [LaP₃As₃ octahedron]", "La2": "3 P (1 at 2.99 and 2 at 3.08 Å), 2 As at 3.11 Å and 1 Sb at 3.18 Å", "La3": "3 P (2 at 3.00 and 1 at 3.06 Å), 1 As at 3.12 Å and 2 Sb at 3.18 Å [LaP₃As, with angles of 91, 92, 93 and 176°]", "Sb": "6 La at 3.18 Å [octahedron, angles 87 to 93°]", "As": "6 La at 3.08 to 3.12 Å", "P1": "6 La (4 at 3.00 and 2 at 3.08 Å)", "P2": "6 La (1 at 2.99, 3 at 3.06 and 2 at 3.08 Å)"}, "lowest_mixture_of_other_formulas": [{"formula": "LaP", "space_group": "Fm-3m", "share_of_atoms": 0.5, "formation_energy_eV_per_atom": -1.819, "structure_is_from": "the Materials Project"}, {"formula": "LaAs", "space_group": "Fm-3m", "share_of_atoms": 0.333, "formation_energy_eV_per_atom": -1.834, "structure_is_from": "the Materials Project"}, {"formula": "LaSb", "space_group": "Fm-3m", "share_of_atoms": 0.167, "formation_energy_eV_per_atom": -1.52, "structure_is_from": "the Materials Project"}], "energy_above_that_mixture_meV_per_atom": 22}, "structure": {"cell": {"a": 19.029, "b": 4.358, "c": 8.744, "beta": 103.35}, "sites": [["La", "4i", 0.1663, 0, 0.586], ["La", "4i", 0.172, 0, 0.0834], ["La", "4i", 0.4991, 0, 0.264], ["Sb", "2a", 0, 0, 0], ["As", "4i", 0.3328, 0, 0.6654], ["P", "2c", 0, 0, 0.5], ["P", "4i", 0.3336, 0, 0.1681]], "relaxed_in": "r²SCAN+rVV10", "before_relaxation": {"source": "a calculated one from the Alexandria database", "space_group": "C2/m", "cell": {"a": 19.057, "b": 4.361, "c": 8.758, "beta": 103.43}, "sites": [["La", "4i", 0.1662, 0, 0.5863], ["La", "4i", 0.1724, 0, 0.0829], ["La", "4i", 0.4987, 0, 0.2647], ["Sb", "2a", 0, 0, 0], ["As", "4i", 0.3329, 0, 0.6657], ["P", "2c", 0, 0, 0.5], ["P", "4i", 0.3337, 0, 0.1682]]}}, "notes_on_the_results": {"notes": ["The states at the Fermi level are averaged over about 0.1 eV. Its bands overlap so little that this average may be what gives it most of them, so they and the Sommerfeld coefficient are only rough.", "Through its 3 As and 3 P, La1 shares edges with 12 La, and corners with 6 La (La–P/As–La 178 to 180°). Through its 2 As and 3 P, La2 shares edges with 8 La, and corners with 9 La (La–P/As–La 93 to 179°). Through its 1 As and 3 P, La3 shares edges with 5 La, and corners with 10 La (La–P/As–La 93 to 180°). That count leaves out Sb.", "The formation energy is relative to double hcp La, rhombohedral Sb, grey As and black P (measured enthalpies usually start from red P or else from white P, which lies higher).", "No lower state came from starting with parallel spins.", "It has no gap, as the valence and conduction bands overlap, by at least 0.16 eV.", "With spin–orbit coupling it has no gap, as the valence and conduction bands overlap by at least 0.24 eV. Without it there is none, as they overlap by at least 0.16 eV. The two overlaps come from different k-points, so a change in them needn't all be the coupling's.", "Its bands, in r²SCAN+rVV10, touch or overlap only slightly, and that functional can close a real gap."], "on_the_method": {"known_error": "On compounds with a large volume per atom in our tests, it missed measured formation enthalpies by 0.06 eV per atom and volumes by 1.7% on average. Its competing phases and elements may have used any of our builds. Put on one zero, their energies agreed within 0.13 meV per atom in nine of ten, but about one magnetic run in fifty ended in another state."}}, "run_times": {"relaxation_and_ground_state": ["The learned potential PET-MAD, first guess at the structure, which DFT may not use (12 atoms): 17 s on 4 vCPUs (AMD EPYC).", "r²SCAN+rVV10 single point (12 atoms, 36 k-points, spin-polarised): 20 s on 4 vCPUs (AMD EPYC).", "r²SCAN+rVV10 single point, 4 runs (12 atoms): from 7 s (96 k-points, light settings) to 16 s (288 k-points) on 16 vCPUs (AMD EPYC), summing to 47 s.", "r²SCAN+rVV10 relaxation (12 atoms, 135 k-points, 5 steps): 18 s on 16 vCPUs (AMD EPYC).", "r²SCAN+rVV10 single point with band energies, 2 runs (12 atoms, 135 k-points): 14 s (bands at 28 k-points) and 24 s (bands at 196 k-points) on 16 vCPUs (AMD EPYC).", "r²SCAN+rVV10 single point with density of states (12 atoms, 80 k-points, 640-point k-mesh for the density of states): 22 s on 16 vCPUs (AMD EPYC).", "r²SCAN+rVV10+SOC single point with density of states (12 atoms, 80 k-points, 640-point k-mesh for the density of states): 85 s on 16 vCPUs (AMD EPYC).", "r²SCAN+rVV10+SOC single point with band energies (12 atoms, 80 k-points, bands at 10 k-points): 26 s on 16 vCPUs (AMD EPYC).", "Together these used 65 vCPU-minutes."]}}